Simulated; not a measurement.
{"formula": "Y3IrGa3Si2", "space_group": "P-62m", "property": "optical response and colour of a metal", "method": {"name": "r²SCAN", "program": "dft", "known_error": "In our tests on 21 metals, its reflectance near 633 nm missed the measured one by 4 percentage points in the median, but by 19 to 28 in copper, TiN and AuAl₂, and in an earlier test by 38 in VN."}, "notes": ["The spectrum is that of independent particles, without local fields or spin–orbit coupling. The free electrons' damping isn't calculated, but taken as 0.1 eV. The transitions between bands are smeared by 0.1 eV, and their lifetimes, which would smooth peaks and dips, are left out.", "A reflectance is a flat surface's at normal incidence, and the colour is that of its mirror reflection in daylight. They and ε are means over polarisations. The film is free-standing and has that mean ε, and the sunlight is AM1.5G. The sphere is far smaller than the wavelength, and a value for a range is a mean over photon energy. The dip is the lowest clear local minimum from 390 to 750 nm, and its place is only rough.", "The lowest plasmon is taken as the first energy at which ε₁ rises through zero with an ε₂ under 2, or under 5 if that zero is sharp. The strongest peak of energy loss can lie far higher. Over 8 eV ε₁ often grazes zero, so the plasmon can be many eV wide, and another zero could have counted. Its energy hasn't been tested against measurement."], "structure": {"cell": {"a": 6.89, "c": 4.195}, "sites": [["Y", "3f", 0.4143, 0, 0], ["Ir", "1a", 0, 0, 0], ["Ga", "3g", 0.7648, 0, 0.5], ["Si", "2d", "1/3", "2/3", 0.5]], "relaxed_in": "r²SCAN", "starting_structure": "a calculated one from the Alexandria database"}, "values": {"unscreened_plasma_energy_of_free_electrons_eV": 2.99, "least_unscreened_plasma_energy_over_polarisations_eV": 2.81, "polarisation_of_plasmon_and_onset": "along c", "lowest_plasmon_eV": 15.22, "interband_onset_eV": null, "reflectance_percent": {"450 nm": 52, "550 nm": 48, "633 nm": 55, "650 nm": 55}, "permittivity_at_633_nm": {"ε1": 8.9, "ε2": 26}, "dip_in_reflectance": {"wavelength_nm": 570, "reflectance_percent": 47}, "interband_ε2": {"0.5 eV": 26, "0.75 eV": 8.6, "1 eV": 7.8, "1.25 eV": 14, "1.5 eV": 17, "2 eV": 23, "3 eV": 21, "5 eV": 9.5}, "colour_CIELAB": {"L*": 75, "a*": 5, "b*": -3, "C*": 5}, "sunlight_absorbed_by_an_opaque_piece_percent": 51, "daylight_through_a_10_nm_film_percent": 22, "width_of_hyperbolic_range_eV": 0.0, "absorption_of_a_small_sphere_in_water_um2_per_um3": {"400 to 700 nm": 9.0, "700 to 1350 nm": 2.8}, "mean_interband_ε2_from_800_to_2500_nm": 13}, "ground_state": {"method": "r²SCAN", "program": "dft", "energy_above_hull_meV_per_atom": 62, "magnetic_order": "none"}, "notes_on_the_results": {"notes": ["The free electrons' plasma energy is 2.99 eV (2.8 across c and 3.3 along c). The plasmon is given for light polarised along c, where the crystal conducts best. That polarisation's ε₁ first rises through zero at 0.74 eV, but with an ε₂ of 8.9 that is too damped to count as a plasmon. The lowest zero that is sharp, or has little loss, is the plasmon at 15.22 eV.", "Up to 8 eV, the mean ε₂ of the transitions between bands has local peaks of 27 at 0.5 eV, 27 at 1.9 eV and 26 at 2.8 eV. For light polarised along c, the ε₂ of the transitions between bands is already over 1 at 0.3 eV, the lowest energy that is looked at, so no onset is given. A clear window, in which it stays under 1 just above the plasmon, is looked for only where the plasmon lies under 5 eV.", "At 633 nm, by axis, ε is 14 + 24i across c and −0.57 + 28i along c. Depending on the polarisation, it reflects 52% across c and 59% along c, a contrast of 7 points.", "Between 0.5 and 5 eV, a small sphere of it in water absorbs with its most prominent peak at 0.73 eV, where its cross-section for each volume is 6.2 μm² per μm³ and ε is −0.55 + 9.1i for the polarisation that absorbs most. By 5 eV that cross-section has risen further, to 54. The sphere's plasmon needs ε₁ near −3.5 and a small ε₂.", "From 3.26 eV to 3.63 eV, ε₁ is negative for one polarisation and positive for another, and that is the widest of several such stretches. But to count as hyperbolic it has to be larger in size than ε₂ in both, and no such range is 0.05 eV wide. Within that stretch it comes nearest at 3.40 eV, where ε is −1.5 + 19i across c and 6.2 + 18i along c."]}, "run_times": {"this_property": ["r²SCAN single point with independent-particle optics (9 atoms, 539 k-points, 121 bands, k·p interpolation between the k-points): 58 s on 4 vCPUs (AMD EPYC)."]}}